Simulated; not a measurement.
{"material": "amorphous SiO₂/largely crystalline HfO₂ with an oxide layer of 75% Mo and 25% P", "family": "dipole layers between amorphous silica and largely crystalline hafnia", "design": {"dopant": "Mo", "codopant": "P", "share": 25}, "added_cations_1e14_per_cm2": {"Mo": 5.44, "P": 1.81}, "method": "Learned potentials made this structure. NEP89 quenched the two films, and PET-MAD relaxed them, and then, with every mass set to 25 u, melted the middle of the stack at 5000 K, held it at 3200 K for 4.5 ps, cooled it to 1400 K in 9 ps and then to 100 K, and relaxed it. r²SCAN at 500 eV (PAW, Γ point, dipole correction) then relaxed it for up to 12 steps, towards 0.12 eV/Å. Atoms tagged 0 stayed where the potentials put them, and those tagged 2 moved as one body. The undoped stacks' and crystalline oxides' values were calculated beforehand in the DFT code, with the same PAW files. A threshold shift is the vacuum step of a blank, which is the same stack with a layer of HfO₂, less this stack's. In trials with P alone, no chain of bonds joined the silica to the hafnia in 3 of 16 cells. The shift of such a cell is that of two separate faces with the oxide between them, and not of a bonded gate stack.", "check_against_measurements": "This method missed its check: for six elements, differences between mean shifts were 0.32 V off, where 0.25 was allowed and predicting no change gives 0.44. That supports a large change's direction, and not its size. The other quantities are unchecked. No measured shift was compared for Mo. No measured shift was compared for P.", "limits": "There is no silicon channel, gate metal or fixed charge, and the layer was put at the interface by hand. The potentials have no explicit long-range electrostatics. PET-MAD's energies favour large dipoles more than r²SCAN's do, so it probably exaggerates differences between layers. The slab's free faces can set its gap. The melt's height is fixed by an assumed volume for each oxide, which the added thickness mostly repeats.", "note": "This is one small glass. Its step scatters from glass to glass by 0.6 to 1.2 V, depending on the layer, so only the mean of many is a prediction. A state's shares are as the DFT code divides it among the atoms, and another division would give other shares.", "zero_of_the_shifts": "The blank only adds HfO₂ to HfO₂, which should shift nothing, yet its vacuum step lies 0.26 ± 0.05 V from that of the stack with no layer, for an unknown cause. So the zero of these shifts is unsure by about that much, and those from the blank were mostly more negative than the measured ones. This layer's mean shift is negative from the blank and positive from the stack with no layer, so the calculation doesn't show which way it moves a threshold.", "left_out_of_the_mean_because": "the gap was under 0.2 eV", "r2SCAN": {"vacuum_step_hafnia_less_silica_eV": -2.08, "slab_gap_eV": 0.042, "highest_filled_state_shares": {"O": 0.95, "Si": 0.05, "Hf": 0.0, "Mo": 0.0, "P": 0.0}, "lowest_empty_state_shares": {"O": 0.38, "Si": 0.01, "Hf": 0.01, "Mo": 0.6, "P": 0.0}, "threshold_shift_V": 0.136, "largest_force_left_eV_per_angstrom": 0.104, "dopants": {"Mo": {"effective_coordination_number": 4.08, "oxygen_bond_angstrom": 1.797, "share_of_its_oxygens_on_Si": 0.25, "share_of_its_oxygens_on_Hf": 0.33}, "P": {"effective_coordination_number": 3.85, "oxygen_bond_angstrom": 1.537, "share_of_its_oxygens_on_Si": 0.38, "share_of_its_oxygens_on_Hf": 0.38}}, "Si_O_Si_bridges": 43, "oxygens_on_one_Si": 10, "O_O_bonds": 0}, "structure_from_the_learned_potentials": {"cell_angstrom": [10.5, 10.5, 31.0], "elements": "O O O O O Si Si O Si Si Si Si O O O O O O Si O O O Si O Si Si O Si Si O O O O O O Si O O O O Si O O O O Si Si Si O O O Si Si Si O O O O O O O Si O O O Si O O Si Si O O Hf Hf O Hf Hf O Hf O O O O O Hf O O O O Hf O O Hf Hf Hf Hf Hf O Hf O O Hf Hf O O O O O O O O Hf O O Hf O Hf O O O O O Hf O O Hf O O O O O Hf O O O O Hf O Hf O O O Hf O O Mo Mo O O O O O Mo O O O O O O Mo P O O O O Mo Mo O P O O O O O O", "tags": "1110001010101101001111000100110001011100111010110101001111011100011100002121211222111211111221211111222121112222222222212111111221222111211212221111111111111111111111111111111", "positions_angstrom": [[7.074, 0.606, 9.515], [0.423, 6.16, 11.317], [10.192, 8.223, 12.606], [3.056, 2.138, 5.414], [9.836, 2.84, 7.707], [6.588, 8.017, 8.664], [8.916, 7.472, 13.21], [6.633, 6.939, 7.46], [2.862, 8.262, 9.507], [5.746, 5.693, 6.972], [7.159, 3.545, 12.226], [9.728, 3.36, 6.153], [9.13, 9.87, 10.719], [2.476, 3.147, 16.159], [7.892, 8.933, 8.509], [2.498, 1.785, 11.477], [4.562, 0.267, 6.582], [6.863, 2.815, 7.647], [7.572, 6.024, 10.768], [0.721, 3.839, 10.572], [7.134, 2.038, 11.703], [6.644, 7.099, 10.005], [1.737, 2.535, 6.248], [1.404, 1.349, 7.324], [3.181, 6.99, 6.827], [10.478, 5.202, 10.108], [0.522, 5.616, 8.656], [4.098, 9.515, 7.448], [0.865, 7.657, 11.649], [3.336, 9.991, 12.783], [2.936, 9.624, 8.6], [5.341, 8.984, 8.338], [10.031, 4.957, 6.278], [8.732, 3.789, 12.627], [1.696, 6.51, 6.426], [1.015, 2.341, 11.096], [1.387, 8.272, 10.226], [9.272, 6.398, 14.395], [3.284, 7.019, 8.462], [5.412, 4.876, 8.333], [3.708, 0.983, 12.22], [0.538, 1.484, 9.837], [6.721, 4.718, 11.214], [1.871, 3.975, 7.017], [6.225, 3.664, 13.519], [6.883, 3.196, 6.052], [9.44, 5.066, 15.278], [4.756, 3.306, 14.076], [3.531, 8.483, 6.326], [9.76, 8.76, 16.456], [0.426, 2.668, 5.292], [3.53, 8.431, 12.361], [5.512, 3.273, 8.447], [0.095, 1.511, 8.28], [8.86, 5.378, 10.0], [8.012, 6.754, 12.134], [10.268, 3.878, 14.463], [5.135, 3.102, 15.679], [6.562, 4.777, 5.923], [3.893, 8.255, 10.789], [2.137, 7.66, 12.66], [8.479, 10.202, 9.333], [9.449, 0.382, 8.182], [4.343, 6.039, 6.247], [8.344, 2.953, 5.445], [6.193, 1.403, 10.558], [5.46, 2.707, 9.923], [4.524, 7.515, 13.324], [0.892, 5.282, 7.118], [4.426, 1.811, 6.205], [4.299, 2.592, 7.628], [5.72, 2.302, 5.357], [7.323, 1.814, 25.278], [0.313, 2.904, 21.642], [2.07, 0.671, 25.697], [2.123, 0.224, 20.199], [3.823, 1.821, 25.277], [7.316, 1.104, 20.171], [10.351, 8.053, 18.368], [2.067, 5.924, 25.705], [0.32, 3.074, 23.698], [9.07, 8.364, 25.646], [0.325, 4.302, 20.185], [4.043, 6.458, 20.538], [3.635, 8.139, 21.589], [5.575, 0.671, 25.7], [0.478, 6.733, 19.743], [3.767, 3.974, 20.052], [9.072, 4.19, 22.057], [7.4, 2.787, 21.605], [2.025, 1.667, 21.703], [0.318, 5.6, 23.89], [3.818, 7.074, 25.275], [5.521, 0.21, 20.477], [9.071, 9.732, 24.168], [3.793, 2.727, 21.625], [9.139, 5.468, 20.287], [5.578, 4.27, 21.96], [0.2, 8.086, 21.609], [7.973, 4.57, 15.824], [9.068, 5.922, 25.708], [0.32, 1.817, 25.278], [5.572, 9.736, 24.172], [5.805, 4.723, 18.005], [5.57, 5.927, 25.704], [3.482, 9.143, 19.762], [5.592, 1.733, 21.876], [7.133, 2.452, 17.469], [7.323, 0.349, 23.88], [5.57, 3.113, 25.652], [9.071, 3.109, 25.66], [2.07, 9.738, 24.168], [2.067, 8.366, 25.641], [0.319, 8.326, 23.688], [7.321, 7.072, 25.277], [0.319, 0.353, 23.882], [9.07, 4.482, 24.185], [7.33, 3.072, 23.699], [5.566, 8.367, 25.647], [1.691, 0.762, 18.157], [3.821, 8.326, 23.689], [0.33, 1.596, 19.909], [2.138, 5.43, 20.397], [9.201, 6.831, 21.629], [1.838, 8.134, 17.77], [9.136, 0.226, 20.248], [6.683, 6.836, 20.111], [7.325, 8.321, 23.69], [3.819, 5.599, 23.892], [6.225, 9.423, 19.047], [3.824, 0.352, 23.884], [5.57, 4.487, 24.182], [2.072, 3.112, 25.652], [5.284, 9.398, 21.921], [9.148, 1.72, 21.722], [10.404, 5.336, 16.542], [0.318, 7.074, 25.274], [7.116, 7.891, 16.74], [5.481, 5.07, 20.106], [9.069, 0.666, 25.698], [9.318, 9.612, 21.921], [7.322, 5.598, 23.891], [2.067, 4.485, 24.181], [3.822, 3.074, 23.695], [3.883, 1.245, 20.057], [7.022, 7.871, 18.705], [3.639, 8.468, 17.659], [4.083, 10.032, 17.262], [2.082, 9.506, 21.957], [4.163, 1.955, 13.449], [8.874, 1.759, 14.223], [3.722, 7.797, 15.873], [1.645, 4.487, 16.751], [1.94, 6.934, 21.795], [0.37, 2.936, 17.663], [0.228, 2.251, 12.553], [7.542, 0.066, 16.071], [8.678, 6.662, 18.522], [2.287, 5.078, 18.277], [6.52, 3.782, 16.689], [9.61, 2.786, 13.496], [2.385, 5.731, 15.612], [8.562, 8.97, 19.119], [7.431, 4.191, 20.095], [4.95, 0.623, 11.245], [8.138, 9.042, 15.771], [4.025, 6.361, 14.727], [3.843, 4.641, 13.85], [0.378, 1.55, 18.253], [2.112, 4.201, 22.043], [8.024, 8.631, 13.985], [0.427, 9.374, 19.874], [5.465, 5.889, 15.46], [9.612, 0.727, 18.09], [5.039, 7.398, 18.166]]}, "structure_after_r2SCAN": {"cell_angstrom": [10.5, 10.5, 31.0], "elements": "O O O O O Si Si O Si Si Si Si O O O O O O Si O O O Si O Si Si O Si Si O O O O O O Si O O O O Si O O O O Si Si Si O O O Si Si Si O O O O O O O Si O O O Si O O Si Si O O Hf Hf O Hf Hf O Hf O O O O O Hf O O O O Hf O O Hf Hf Hf Hf Hf O Hf O O Hf Hf O O O O O O O O Hf O O Hf O Hf O O O O O Hf O O Hf O O O O O Hf O O O O Hf O Hf O O O Hf O O Mo Mo O O O O O Mo O O O O O O Mo P O O O O Mo Mo O P O O O O O O", "tags": "1110001010101101001111000100110001011100111010110101001111011100011100002121211222111211111221211111222121112222222222212111111221222111211212221111111111111111111111111111111", "positions_angstrom": [[7.04, 0.59, 9.503], [0.526, 6.194, 11.365], [10.355, 8.365, 12.588], [3.056, 2.138, 5.414], [9.836, 2.84, 7.707], [6.588, 8.017, 8.664], [9.033, 7.709, 13.194], [6.633, 6.939, 7.46], [2.908, 8.273, 9.498], [5.746, 5.693, 6.972], [7.323, 3.617, 12.213], [9.728, 3.36, 6.153], [9.093, 9.906, 10.734], [2.814, 3.578, 16.28], [7.892, 8.933, 8.509], [2.606, 1.871, 11.478], [4.562, 0.267, 6.582], [6.863, 2.815, 7.647], [7.63, 6.166, 10.848], [0.782, 3.893, 10.567], [7.447, 2.209, 11.484], [6.646, 7.131, 10.024], [1.737, 2.535, 6.248], [1.404, 1.349, 7.324], [3.181, 6.99, 6.827], [10.533, 5.263, 10.14], [0.522, 5.616, 8.656], [4.098, 9.515, 7.448], [0.987, 7.692, 11.668], [3.416, 10.091, 12.772], [2.936, 9.624, 8.6], [5.341, 8.984, 8.338], [10.031, 4.957, 6.278], [8.864, 3.928, 12.684], [1.696, 6.51, 6.426], [1.105, 2.398, 11.077], [1.453, 8.28, 10.232], [9.414, 6.605, 14.347], [3.284, 7.019, 8.462], [5.412, 4.876, 8.333], [3.797, 1.121, 12.312], [0.585, 1.53, 9.84], [6.793, 4.884, 11.384], [1.871, 3.975, 7.017], [6.369, 3.473, 13.487], [6.883, 3.196, 6.052], [9.662, 5.295, 15.234], [4.914, 3.379, 14.146], [3.531, 8.483, 6.326], [10.09, 9.142, 16.49], [0.426, 2.668, 5.292], [3.637, 8.539, 12.327], [5.512, 3.273, 8.447], [0.095, 1.511, 8.28], [8.916, 5.487, 10.106], [8.065, 7.013, 12.157], [10.462, 4.077, 14.439], [5.369, 3.348, 15.742], [6.562, 4.777, 5.923], [3.966, 8.348, 10.756], [2.283, 7.709, 12.659], [8.47, 10.203, 9.339], [9.449, 0.382, 8.182], [4.343, 6.039, 6.247], [8.344, 2.953, 5.445], [6.319, 1.498, 10.571], [5.496, 2.754, 9.943], [4.702, 7.654, 13.24], [0.892, 5.282, 7.118], [4.426, 1.811, 6.205], [4.299, 2.592, 7.628], [5.72, 2.302, 5.357], [7.646, 2.368, 25.368], [0.636, 3.46, 21.731], [2.393, 1.225, 25.788], [2.507, 0.772, 20.31], [4.145, 2.375, 25.368], [7.629, 1.6, 20.275], [10.762, 8.624, 18.451], [2.39, 6.479, 25.796], [0.642, 3.628, 23.789], [9.393, 8.918, 25.737], [0.658, 4.86, 20.275], [4.4, 7.013, 20.652], [3.994, 8.709, 21.697], [5.898, 1.225, 25.791], [0.821, 7.294, 19.824], [4.068, 4.55, 20.112], [9.393, 4.743, 22.139], [7.705, 3.31, 21.694], [2.346, 2.23, 21.784], [0.64, 6.154, 23.981], [4.141, 7.629, 25.366], [5.796, 0.712, 20.541], [9.394, 10.286, 24.259], [4.13, 3.297, 21.702], [9.468, 6.014, 20.382], [5.886, 4.808, 22.016], [0.546, 8.646, 21.699], [8.217, 4.804, 15.848], [9.391, 6.477, 25.798], [0.642, 2.371, 25.369], [5.894, 10.29, 24.263], [6.098, 5.089, 18.047], [5.893, 6.481, 25.795], [3.951, 9.836, 20.014], [5.906, 2.265, 21.953], [7.354, 2.776, 17.559], [7.645, 0.903, 23.97], [5.892, 3.667, 25.743], [9.394, 3.663, 25.751], [2.392, 10.292, 24.259], [2.39, 8.92, 25.731], [0.642, 8.88, 23.778], [7.644, 7.626, 25.368], [0.642, 0.907, 23.973], [9.392, 5.036, 24.276], [7.652, 3.626, 23.79], [5.889, 8.921, 25.737], [2.059, 1.308, 18.266], [4.144, 8.881, 23.779], [0.62, 2.157, 19.978], [2.478, 6.003, 20.488], [9.543, 7.388, 21.701], [2.243, 8.621, 17.852], [9.456, 0.77, 20.352], [7.024, 7.341, 20.146], [7.648, 8.875, 23.781], [4.142, 6.153, 23.982], [6.58, 9.885, 19.124], [4.146, 0.907, 23.975], [5.893, 5.041, 24.273], [2.395, 3.666, 25.743], [5.658, 9.96, 22.051], [9.473, 2.274, 21.813], [10.689, 5.652, 16.43], [0.641, 7.628, 25.365], [7.435, 8.301, 16.828], [5.795, 5.603, 20.149], [9.392, 1.22, 25.789], [9.656, 10.164, 22.003], [7.645, 6.153, 23.982], [2.39, 5.039, 24.272], [4.145, 3.628, 23.786], [4.22, 1.874, 20.138], [7.428, 8.382, 18.772], [4.02, 8.823, 17.403], [4.521, 10.427, 17.319], [2.396, 10.058, 22.075], [4.11, 2.089, 13.609], [9.089, 1.933, 14.302], [4.08, 8.241, 15.693], [1.896, 4.87, 16.844], [2.283, 7.499, 21.87], [0.671, 3.421, 17.739], [0.361, 2.376, 12.568], [7.887, 0.414, 16.096], [9.066, 7.203, 18.586], [2.527, 5.582, 18.316], [6.742, 4.086, 16.742], [9.784, 2.951, 13.526], [2.686, 6.119, 15.606], [8.929, 9.482, 19.231], [7.752, 4.723, 20.178], [5.162, 0.838, 11.497], [8.471, 9.388, 15.791], [4.257, 6.524, 14.675], [4.131, 4.798, 13.87], [0.721, 2.034, 18.356], [2.44, 4.769, 22.127], [8.259, 8.911, 14.028], [0.798, 9.93, 19.963], [5.673, 6.125, 15.506], [9.993, 1.172, 18.148], [5.304, 7.838, 18.188]]}, "run_times": ["melt and quench of 2 cells with the learned potential PET-MAD, 64 runs (175 atoms): 2,249 to 5,786 s each on 4 vCPUs (AMD EPYC, Intel Xeon).", "r²SCAN relaxation, 127 runs (175 atoms): 171 to 1,363 s each on 16 vCPUs (AMD EPYC, Intel Xeon).", "HSE06 single point, 3 runs (175 atoms): 626 to 751 s each on 16 vCPUs (AMD EPYC).", "r²SCAN relaxation (175 atoms): 1,046 s on 16 vCPUs (Intel Xeon)."]}